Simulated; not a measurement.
{"formula": "GdNiGa4", "space_group": "Cmcm", "property": "magnetic moments under pressure", "method": {"name": "r²SCAN, from cells of slightly less and more volume with the shape and atoms relaxed, at 0 K", "program": "dft", "known_error": "In our tests of r²SCAN on three strongly magnetic metals, the net moment's fall with pressure was within 12% of the measured one in two of them, but three times too small in YFe₂, and in 29 crystals whose d ln m/d ln V was 1 or more, another meta-GGA found no magnetic order in half, and typically differed by a factor of two in the rest."}, "notes": ["The remaining notes are on the crystal's structure and ground state.", "r²SCAN can choose the wrong magnetic order in a metal."], "values": {"log_moment_slope_with_log_volume": 0.05, "hydrostatic_bulk_modulus_GPa": 95.0}, "structure": {"cell": {"a": 4.086, "b": 15.305, "c": 6.517}, "sites": [["Gd", "4c", 0, 0.383, 0.25], ["Ni", "4c", 0, 0.7237, 0.25], ["Ga", "4a", 0, 0, 0], ["Ga", "4c", 0, 0.5728, 0.25], ["Ga", "8f", 0, 0.1876, 0.0522]], "relaxed_in": "r²SCAN", "starting_structure": "a calculated one from the Open Quantum Materials Database"}, "ground_state": {"method": "r²SCAN", "program": "dft", "energy_above_hull_meV_per_atom": 11, "magnetic_order": "antiferromagnetic"}, "notes_on_the_results": {"notes": ["With 2% less and more volume (steps of 0.02 in ln V), and the shape and atoms relaxed, in the same magnetic order, the pressure changes by +1.99 and −1.81 GPa, which is a bulk modulus of 95.0 GPa. Each 1% of volume changes a by 0.29%, b by 0.36% and c by 0.35%.", "The integral of the spin density's size, which is 1.24 μB per atom, changes by −0.11% when squeezed and by +0.11% when stretched, so d ln m/d ln V is 0.05."]}, "run_times": {"this_property": ["r²SCAN relaxation in a fixed cell, 8 runs (24 atoms, 240 k-points, spin-polarised): from 50 s (2 steps) to 86 s (4 steps) on 16 vCPUs (AMD EPYC), summing to 9.2 min."]}}